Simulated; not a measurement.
{"formula": "Na4OI2", "space_group": "I4/mmm", "property": "infrared spectrum", "method": {"name": "r²SCAN, from the harmonic vibrations at Γ and the Born charges", "program": "dft", "known_error": "In our tests of r²SCAN on 200 measured infrared and Raman lines of 41 crystals, half of the frequencies were within 1.6% and nine in ten within 7%, soft ones worst, but no intensity was compared with a measurement."}, "notes": ["By symmetry, the optical modes are 2A1g + 2Eg, seen in Raman spectra alone; 3A2u + 4Eu, seen in infrared spectra alone; and B2u, seen in neither.", "Only a few kinds of bond are examined in naming a mode's motion, so it may also stretch others.", "The lines are at their harmonic, transverse frequencies. Stability away from Γ wasn't calculated. Intensities are areas, averaged over directions and for a mole of the formula as it's written. A relative one has the largest as 100, and is null where symmetry forbids the line. Brackets give the direction of the field that is absorbed. Only the main shares of the kinetic energy are given.", "The values leave out spin–orbit coupling.", "The remaining notes are on the crystal's structure and ground state.", "The gap in r²SCAN is typically 20 to 30% too narrow, by our tests."], "structure": {"cell": {"a": 4.642, "c": 15.936}, "sites": [["Na", "4c", 0, 0.5, 0], ["Na", "4e", 0, 0, 0.142], ["O", "2a", 0, 0, 0], ["I", "4e", 0, 0, 0.348]], "relaxed_in": "r²SCAN", "starting_structure": "a measured one from the Crystallography Open Database"}, "values": {"infrared_active_lines": 7, "strongest_line_cm-1": 331, "its_intensity_km_per_mol": 535, "total_intensity_km_per_mol": 1411, "highest_polar_longitudinal_frequency_cm-1": 424, "lines": [{"frequency_cm-1": 55, "symmetry": "Eg", "relative_intensity": null, "raman_active": true, "kinetic_energy": "I 94%"}, {"frequency_cm-1": 75, "symmetry": "A1g", "relative_intensity": null, "raman_active": true, "kinetic_energy": "I 100%"}, {"frequency_cm-1": 96, "symmetry": "Eu (⊥ c)", "relative_intensity": 25, "raman_active": false, "kinetic_energy": "Na 63%, I 28%"}, {"frequency_cm-1": 97, "symmetry": "A2u (∥ c)", "relative_intensity": 16, "raman_active": false, "kinetic_energy": "Na 63%, I 30%"}, {"frequency_cm-1": 123, "symmetry": "Eu (⊥ c)", "relative_intensity": 10, "raman_active": false, "kinetic_energy": "Na 98%"}, {"frequency_cm-1": 130, "symmetry": "Eg", "relative_intensity": null, "raman_active": true, "kinetic_energy": "Na 94%"}, {"frequency_cm-1": 136, "symmetry": "B2u", "relative_intensity": null, "raman_active": false, "kinetic_energy": "Na 100%"}, {"frequency_cm-1": 209, "symmetry": "Eu (⊥ c)", "relative_intensity": 43, "raman_active": false, "kinetic_energy": "Na 81%, O 19%"}, {"frequency_cm-1": 214, "symmetry": "A1g", "relative_intensity": null, "raman_active": true, "kinetic_energy": "Na 100%"}, {"frequency_cm-1": 220, "symmetry": "A2u (∥ c)", "relative_intensity": 2, "raman_active": false, "kinetic_energy": "Na 98%"}, {"frequency_cm-1": 331, "symmetry": "Eu (⊥ c)", "relative_intensity": 100, "raman_active": false, "kinetic_energy": "O 68%, Na 32%", "motion": "stretches Na–O"}, {"frequency_cm-1": 380, "symmetry": "A2u (∥ c)", "relative_intensity": 69, "raman_active": false, "kinetic_energy": "O 86%", "motion": "stretches Na–O"}]}, "ground_state": {"method": "r²SCAN", "program": "dft", "energy_above_hull_meV_per_atom": 0, "magnetic_order": "none"}, "notes_on_the_results": {"notes": ["The Born charges, as means over directions and each element's atoms, are 1.08 for Na, −2.02 for O and −1.15 for I."]}, "run_times": {"this_property": ["r²SCAN DFPT Γ-point phonons, permittivity and Born charges with their ground state (7 atoms, 75 k-points, further k-points of its own for the field's response): 16 s on 16 vCPUs (AMD EPYC)."]}}